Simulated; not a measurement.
{"formula": "Cs2CrP3O10", "space_group": "P2_1/c", "property": "magnetic ground state among collinear orders", "method": {"name": "r²SCAN+U (U = 1 eV on Cr)", "program": "dft", "known_error": "On oxides and halides with a U in our tests, it told rightly whether a magnet has a net moment or is an antiferromagnet in 158 of 184, missed measured ordered moments by 0.3 μB on average, and gave an order to 10 of 11 that really have none. Its competing phases and elements may have used any of our builds. Put on one zero, their energies agreed within 0.13 meV per atom in nine of ten, but about one magnetic run in fifty ended in another state."}, "notes": ["The moments are spins alone, and a site's is that within a sphere whose radius is about 0.4 of its atom's shortest bond.", "In our tests on oxides, the gap in r²SCAN with a U missed measured ones by 0.5 eV on average, and was about as often too wide as too narrow."], "caution": "Some of these results are doubtful; see the notes after them.", "structure": {"cell": {"a": 12.418, "b": 9.009, "c": 9.629, "beta": 95.68}, "sites": [["Cs", "4e", 0.0386, 0.1031, 0.2358], ["Cs", "4e", 0.3542, 0.1153, -0.0044], ["Cr", "4e", 0.3461, 0.6488, 0.8588], ["P", "4e", 0.1868, 0.717, 0.5695], ["P", "4e", 0.2404, 0.038, 0.5786], ["P", "4e", 0.4497, 0.5793, 0.1803], ["O", "4e", 0.0713, 0.6698, 0.5577], ["O", "4e", 0.1759, 0.1678, 0.6132], ["O", "4e", 0.1871, 0.6103, 0.127], ["O", "4e", 0.2365, 0.7205, 0.4305], ["O", "4e", 0.2592, 0.631, 0.6785], ["O", "4e", 0.2651, 0.0232, 0.4282], ["O", "4e", 0.3546, 0.0468, 0.6731], ["O", "4e", 0.4302, 0.678, 0.303], ["O", "4e", 0.4401, 0.6575, 0.0405], ["O", "4e", 0.447, 0.5059, 0.7819]], "relaxed_in": "r²SCAN+U (U = 1 eV on Cr)", "starting_structure": "a calculated one from the Materials Cloud three-dimensional crystals database, as copied in the data set Massive Atomic Diversity"}, "values": {"magnetic_order": "antiferromagnetic", "kind_of_order_is_decided_in_this_method": true, "net_moment_μB_per_formula_unit": 0.0, "site_moments_μB": {"Cr": [2.43, -2.43]}, "list_of_orders": [{"order": "the ground state's order (spins opposed in all of the Cr–Cr pairs at 5.15 Å, none at 5.21 Å and none at 9.65 Å)", "energy_meV_per_magnetic_atom": -1.8}, {"order": "spins opposed in all of the Cr–Cr pairs at 5.15 Å, none at 5.21 Å and all at 9.65 Å", "energy_meV_per_magnetic_atom": -1.8}, {"order": "spins opposed in all of the Cr–Cr pairs at 5.15 Å, all at 5.21 Å and none at 9.65 Å", "energy_meV_per_magnetic_atom": -1.2}, {"order": "spins opposed in all of the Cr–Cr pairs at 5.15 Å, all at 5.21 Å and all at 9.65 Å", "energy_meV_per_magnetic_atom": -1.2}, {"order": "parallel spins", "energy_meV_per_magnetic_atom": 0}]}, "ground_state": {"method": "r²SCAN+U", "program": "dft", "energy_above_hull_meV_per_atom": 0}, "notes_on_the_results": {"notes": ["By their coarse meshes of k-points, the list's energies can be several meV off.", "Spins are opposed in all of the Cr–Cr pairs at 5.15 Å and in none at 5.21 Å. The spins form alternating (1 0 −1) layers, 4.0 Å apart.", "This is the lowest state found from 14 collinear starts. The list's distances and energies, per Cr, are from rougher runs with fewer k-points, on the structure relaxed from parallel spins. With the full k-points, and relaxed only where that promised a gain, this state lies 1.8 meV per Cr below parallel spins. Relaxing this order promised next to no gain, so its structure is the one to which the parallel start relaxed. The list leaves out further states, from −1.1 up."]}}